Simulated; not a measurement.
{"material": "amorphous SiO₂/largely crystalline HfO₂ with an oxide layer of 75% Yb and 25% Ba", "family": "dipole layers between amorphous silica and largely crystalline hafnia", "design": {"dopant": "Ba", "codopant": "Yb", "share": 75}, "added_cations_1e14_per_cm2": {"Ba": 1.81, "Yb": 5.44}, "method": "Learned potentials made this structure. NEP89 quenched the two films, and PET-MAD relaxed them, and then, with every mass set to 25 u, melted the middle of the stack at 5000 K, held it at 3200 K for 4.5 ps, cooled it to 1400 K in 9 ps and then to 100 K, and relaxed it. r²SCAN in VASP at 420 eV (PAW, Γ point, dipole correction) then relaxed it for up to 12 steps, towards 0.12 eV/Å. Atoms tagged 0 stayed where the potentials put them, and those tagged 2 moved as one body. A threshold shift is the vacuum step of a blank, which is the same stack with a layer of HfO₂, less this stack's. The learned potential is poor for open 4f shells, so it melted Lu in place of Yb, and only the DFT relaxation tells the two apart. There Yb is trivalent, with its 4f electrons held in the core, so their levels are left out of the gap. Our DFT code has no PAW file of Eu, Gd or Yb with 4f in the core, so VASP calculated these cells. The undoped ones are our DFT code's.", "check_against_measurements": "This method missed its check: for six elements, differences between mean shifts were 0.32 V off, where 0.25 was allowed and predicting no change gives 0.44. That supports a large change's direction, and not its size. The other quantities are unchecked. No measured shift was compared for Ba. No measured shift was compared for Yb.", "limits": "There is no silicon channel, gate metal or fixed charge, and the layer was put at the interface by hand. The potentials have no explicit long-range electrostatics. PET-MAD's energies favour large dipoles more than r²SCAN's do, so it probably exaggerates differences between layers. The slab's free faces can set its gap. The melt's height is fixed by an assumed volume for each oxide, which the added thickness mostly repeats.", "note": "This is one small glass. Its step scatters from glass to glass by 0.6 to 1.2 V, depending on the layer, so only the mean of many is a prediction. A state's shares are of its weight inside VASP's PAW spheres, and another division would give other shares.", "zero_of_the_shifts": "The blank only adds HfO₂ to HfO₂, which should shift nothing, yet its vacuum step lies 0.26 ± 0.05 V from that of the stack with no layer, for an unknown cause. So the zero of these shifts is unsure by about that much, and those from the blank were mostly more negative than the measured ones.", "threshold_shift_of_all_cells_V": {"mean": -0.688, "standard_error": 0.084, "cells": 128, "mean_from_the_stack_with_no_layer": -0.423}, "r2SCAN": {"vacuum_step_hafnia_less_silica_eV": -2.702, "slab_gap_eV": 3.446, "highest_filled_state_shares": {"O": 0.96, "Si": 0.0, "Hf": 0.0, "Yb": 0.04, "Ba": 0.0}, "lowest_empty_state_shares": {"O": 0.16, "Si": 0.0, "Hf": 0.84, "Yb": 0.0, "Ba": 0.0}, "threshold_shift_V": 1.954, "largest_force_left_eV_per_angstrom": 0.204, "dopants": {"Ba": {"effective_coordination_number": 5.52, "oxygen_bond_angstrom": 2.761, "share_of_its_oxygens_on_Si": 0.85, "share_of_its_oxygens_on_Hf": 0.31}, "Yb": {"effective_coordination_number": 4.88, "oxygen_bond_angstrom": 2.194, "share_of_its_oxygens_on_Si": 0.35, "share_of_its_oxygens_on_Hf": 0.61}}, "Si_O_Si_bridges": 43, "oxygens_on_one_Si": 11, "O_O_bonds": 0}, "structure_from_the_learned_potentials": {"cell_angstrom": [10.5, 10.5, 29.0], "elements": "O Si Si O Si Si O O O O O O O O Si Si O Si O O Si O Si O O O O O O O O O Si Si Si Si O Si O O O O O O O O O Si Si Si O O Si O Si Si Si O O Si O Si O O O O O O O O Si O O O O Hf O Hf Hf O O Hf O O Hf O O O O O O O O O Hf O O O O Hf Hf O Hf Hf Hf O O Hf O Hf O O Hf Hf Hf O Hf O Hf Hf O Hf O O O O O O O O O O O O Hf O O Hf O O Hf Hf O O O O O Yb O Ba O Yb Ba O Yb Yb Yb O O O O Yb O", "tags": "0011110101001001111010101000011110000011100111111000010001011110000010012121122121112112222211121212122112222122222112121111111221211112222112121111111111111111111", "positions_angstrom": [[3.792, 8.636, 7.634], [7.759, 6.128, 5.901], [9.509, 1.228, 9.406], [4.71, 9.868, 12.246], [0.137, 8.687, 8.992], [8.811, 7.448, 13.455], [2.529, 9.743, 5.705], [3.906, 5.19, 9.795], [0.84, 8.974, 7.508], [9.616, 7.432, 8.81], [9.82, 1.981, 8.036], [0.315, 0.647, 6.016], [1.125, 8.303, 10.197], [5.934, 2.507, 5.61], [5.158, 8.145, 8.375], [5.726, 3.442, 11.658], [8.108, 6.746, 12.127], [3.21, 1.102, 9.012], [4.184, 3.931, 12.006], [5.305, 6.587, 7.993], [1.33, 0.819, 13.411], [7.894, 6.068, 7.512], [3.171, 4.933, 11.209], [7.062, 10.428, 5.565], [5.817, 2.719, 10.207], [6.581, 5.103, 5.453], [7.075, 1.338, 7.763], [5.059, 8.904, 5.328], [7.426, 7.683, 5.492], [6.053, 0.127, 10.152], [3.414, 8.384, 13.77], [8.976, 4.166, 12.349], [8.154, 5.216, 11.476], [0.003, 4.905, 6.04], [1.467, 10.311, 6.79], [2.9, 5.617, 5.834], [6.392, 8.9, 7.633], [5.436, 4.038, 5.918], [1.651, 4.281, 11.132], [5.001, 8.328, 9.993], [0.009, 1.985, 10.506], [0.161, 3.307, 5.887], [8.515, 2.015, 5.714], [6.529, 4.879, 11.538], [8.156, 8.931, 13.693], [8.033, 1.51, 9.977], [2.609, 2.302, 9.931], [1.418, 2.649, 10.948], [6.254, 1.465, 9.196], [7.073, 1.446, 6.144], [10.377, 5.223, 7.639], [4.625, 1.343, 8.342], [3.629, 8.592, 5.998], [8.696, 5.223, 9.907], [6.535, 8.962, 5.994], [9.963, 1.967, 6.416], [4.356, 5.309, 8.258], [2.831, 0.511, 14.062], [9.2, 5.596, 5.319], [4.037, 9.894, 13.761], [3.344, 10.373, 10.096], [4.762, 9.821, 10.636], [9.855, 10.126, 9.368], [1.372, 5.433, 5.366], [4.016, 4.548, 5.247], [2.956, 5.472, 7.459], [5.168, 4.098, 7.533], [2.117, 0.875, 7.863], [0.789, 10.071, 12.619], [3.246, 7.139, 5.426], [9.157, 5.873, 8.492], [7.356, 4.027, 16.377], [4.371, 7.414, 23.753], [9.7, 2.197, 17.971], [0.874, 10.228, 23.708], [6.3, 0.434, 19.337], [8.684, 9.099, 16.349], [0.873, 3.608, 22.218], [4.374, 8.86, 22.231], [5.52, 5.143, 14.692], [6.125, 5.023, 21.737], [2.797, 6.883, 19.609], [7.982, 6.889, 19.904], [4.229, 2.714, 16.103], [4.372, 3.608, 22.22], [0.762, 2.717, 20.15], [1.185, 0.179, 19.669], [6.125, 10.273, 21.747], [0.872, 4.974, 23.693], [7.871, 10.228, 23.708], [7.875, 4.975, 23.693], [2.623, 5.022, 21.737], [7.91, 1.863, 19.932], [4.165, 3.04, 20.201], [0.9, 9.148, 18.344], [7.87, 2.17, 23.749], [9.463, 10.196, 18.524], [7.87, 7.415, 23.752], [6.219, 2.567, 12.931], [6.122, 6.27, 23.323], [6.901, 6.026, 15.829], [4.371, 2.168, 23.751], [0.873, 8.862, 22.234], [2.81, 1.468, 20.011], [7.822, 3.296, 18.256], [2.624, 2.493, 21.936], [9.623, 7.747, 21.942], [7.873, 8.861, 22.232], [9.622, 10.274, 21.752], [5.992, 6.352, 19.608], [6.122, 7.747, 21.94], [2.622, 10.274, 21.749], [9.622, 6.269, 23.323], [9.621, 1.026, 23.332], [2.622, 6.27, 23.323], [0.902, 7.933, 20.217], [0.706, 3.731, 18.285], [0.873, 2.17, 23.748], [9.831, 1.156, 19.901], [6.122, 1.023, 23.33], [5.193, 10.411, 14.744], [9.937, 6.39, 19.811], [4.534, 7.734, 20.186], [4.345, 0.35, 19.55], [10.421, 7.29, 13.225], [2.503, 8.043, 18.106], [6.563, 9.821, 17.614], [9.622, 2.495, 21.938], [4.377, 10.226, 23.705], [9.371, 4.664, 18.757], [4.374, 4.974, 23.694], [1.187, 10.488, 16.858], [1.27, 5.444, 19.224], [4.188, 5.612, 18.764], [8.08, 8.52, 18.302], [9.624, 5.022, 21.736], [6.121, 2.494, 21.937], [7.871, 3.609, 22.219], [2.623, 7.748, 21.941], [6.501, 4.455, 19.129], [6.948, 9.557, 15.441], [2.623, 1.025, 23.331], [7.553, 9.401, 20.038], [0.873, 7.414, 23.752], [6.228, 2.035, 17.987], [8.512, 6.405, 14.729], [3.056, 6.277, 12.128], [6.059, 2.657, 15.115], [7.683, 0.999, 15.248], [8.348, 0.953, 12.489], [6.053, 7.711, 14.948], [9.642, 0.564, 16.375], [0.205, 4.61, 13.999], [9.935, 7.589, 18.185], [4.562, 3.536, 18.208], [1.538, 8.121, 12.189], [2.311, 1.81, 16.149], [2.505, 2.438, 18.235], [1.093, 3.616, 16.35], [1.581, 2.161, 12.497], [6.708, 6.941, 17.689], [4.844, 6.697, 13.45], [0.408, 1.361, 14.64]]}, "structure_after_r2SCAN": {"cell_angstrom": [10.5, 10.5, 29.0], "elements": "O Si Si O Si Si O O O O O O O O Si Si O Si O O Si O Si O O O O O O O O O Si Si Si Si O Si O O O O O O O O O Si Si Si O O Si O Si Si Si O O Si O Si O O O O O O O O Si O O O O Hf O Hf Hf O O Hf O O Hf O O O O O O O O O Hf O O O O Hf Hf O Hf Hf Hf O O Hf O Hf O O Hf Hf Hf O Hf O Hf Hf O Hf O O O O O O O O O O O O Hf O O Hf O O Hf Hf O O O O O Yb O Ba O Yb Ba O Yb Yb Yb O O O O Yb O", "tags": "0011110101001001111010101000011110000011100111111000010001011110000010012121122121112112222211121212122112222122222112121111111221211112222112121111111111111111111", "positions_angstrom": [[3.792, 8.636, 7.634], [7.759, 6.128, 5.901], [9.524, 1.205, 9.384], [4.844, 9.797, 12.195], [0.15, 8.66, 8.984], [9.004, 7.214, 13.311], [2.529, 9.743, 5.705], [3.93, 5.134, 9.795], [0.84, 8.974, 7.508], [9.597, 7.424, 8.845], [9.82, 1.981, 8.036], [0.315, 0.647, 6.016], [1.177, 8.237, 10.141], [5.934, 2.507, 5.61], [5.158, 8.145, 8.375], [5.806, 3.328, 11.63], [8.276, 6.593, 11.983], [3.219, 1.091, 8.997], [4.264, 3.821, 11.995], [5.305, 6.587, 7.993], [1.511, 0.641, 13.263], [7.894, 6.068, 7.512], [3.224, 4.808, 11.199], [7.062, 10.428, 5.565], [5.853, 2.743, 10.129], [6.581, 5.103, 5.453], [7.075, 1.338, 7.763], [5.059, 8.904, 5.328], [7.426, 7.683, 5.492], [6.078, 0.119, 10.108], [3.625, 8.191, 13.699], [9.077, 3.991, 12.268], [8.248, 5.048, 11.413], [0.003, 4.905, 6.04], [1.467, 10.311, 6.79], [2.9, 5.617, 5.834], [6.392, 8.9, 7.633], [5.436, 4.038, 5.918], [1.684, 4.201, 11.176], [5.012, 8.31, 9.986], [0.047, 1.917, 10.496], [0.161, 3.307, 5.887], [8.515, 2.015, 5.714], [6.6, 4.782, 11.602], [8.338, 8.693, 13.519], [8.054, 1.49, 9.958], [2.636, 2.331, 9.861], [1.453, 2.584, 10.901], [6.252, 1.462, 9.165], [7.073, 1.446, 6.144], [10.377, 5.223, 7.639], [4.625, 1.343, 8.342], [3.629, 8.592, 5.998], [8.71, 5.095, 9.839], [6.535, 8.962, 5.994], [9.963, 1.967, 6.416], [4.356, 5.309, 8.258], [3.023, 0.321, 13.915], [9.2, 5.596, 5.319], [4.23, 9.69, 13.7], [3.367, 10.384, 10.115], [4.8, 9.809, 10.599], [9.872, 10.098, 9.385], [1.372, 5.433, 5.366], [4.016, 4.548, 5.247], [2.956, 5.472, 7.459], [5.168, 4.098, 7.533], [2.117, 0.875, 7.863], [0.928, 9.879, 12.533], [3.246, 7.139, 5.426], [9.157, 5.873, 8.492], [7.677, 3.664, 16.079], [4.758, 6.833, 23.367], [10.081, 1.774, 17.65], [1.26, 9.647, 23.322], [6.678, 0.019, 19.023], [8.95, 8.696, 16.058], [1.26, 3.027, 21.832], [4.76, 8.279, 21.845], [5.645, 4.868, 14.591], [6.512, 4.442, 21.351], [3.166, 6.462, 19.238], [8.353, 6.45, 19.607], [4.526, 2.368, 15.888], [4.759, 3.026, 21.835], [1.136, 2.252, 19.824], [1.563, -0.263, 19.281], [6.512, 9.692, 21.361], [1.259, 4.392, 23.307], [8.258, 9.646, 23.322], [8.262, 4.394, 23.308], [3.01, 4.441, 21.352], [8.306, 1.474, 19.602], [4.588, 2.495, 19.852], [1.258, 8.705, 17.954], [8.257, 1.589, 23.363], [9.842, 9.743, 18.176], [8.257, 6.833, 23.366], [6.336, 2.338, 12.795], [6.509, 5.689, 22.937], [7.105, 5.668, 15.605], [4.758, 1.587, 23.366], [1.26, 8.28, 21.848], [3.19, 0.959, 19.64], [8.199, 2.9, 17.907], [3.01, 1.912, 21.55], [10.01, 7.166, 21.556], [8.26, 8.28, 21.846], [10.008, 9.692, 21.366], [6.367, 5.91, 19.338], [6.509, 7.166, 21.554], [3.009, 9.693, 21.363], [10.009, 5.687, 22.938], [10.008, 0.445, 22.946], [3.009, 5.688, 22.937], [1.283, 7.525, 19.844], [1.072, 3.326, 18.014], [1.26, 1.589, 23.362], [10.208, 0.692, 19.53], [6.509, 0.441, 22.944], [5.408, 10.185, 14.683], [10.301, 5.964, 19.459], [4.891, 7.35, 19.831], [4.733, -0.124, 19.18], [10.614, 7.09, 13.118], [2.829, 7.549, 17.701], [6.903, 9.417, 17.352], [10.009, 1.914, 21.552], [4.764, 9.645, 23.319], [9.742, 4.25, 18.418], [4.761, 4.392, 23.308], [1.513, 10.049, 16.507], [1.636, 5.024, 18.947], [4.562, 5.177, 18.512], [8.43, 8.083, 17.969], [10.01, 4.441, 21.35], [6.508, 1.913, 21.551], [8.258, 3.028, 21.833], [3.01, 7.167, 21.555], [6.885, 4.052, 18.767], [7.179, 9.219, 15.225], [3.009, 0.443, 22.945], [7.968, 8.981, 19.698], [1.26, 6.833, 23.366], [6.619, 1.614, 17.65], [8.707, 6.125, 14.544], [3.137, 6.142, 12.123], [6.359, 2.198, 14.935], [7.98, 0.629, 15.015], [8.501, 0.625, 12.304], [6.289, 7.403, 14.765], [9.946, 0.147, 16.073], [0.364, 4.416, 13.914], [10.278, 7.144, 17.847], [4.936, 3.129, 17.899], [1.719, 7.947, 12.091], [2.612, 1.495, 15.878], [2.851, 2.011, 17.948], [1.495, 3.344, 16.122], [1.744, 1.992, 12.389], [7.014, 6.555, 17.45], [5.012, 6.407, 13.336], [0.632, 1.173, 14.518]]}, "run_times": ["melt and quench of 2 cells with the learned potential PET-MAD, 64 runs (163 atoms): 3,443 to 9,035 s each on 4 vCPUs (AMD EPYC, Intel Xeon).", "r²SCAN relaxation in VASP, 128 runs (163 atoms): 1,469 to 5,126 s each on 16 vCPUs (AMD EPYC, Intel Xeon).", "HSE06 single point in VASP, 4 runs (163 atoms): 1,320 to 2,649 s each on 16 vCPUs (AMD EPYC, Intel Xeon)."]}